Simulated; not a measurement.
{"formula": "Ta2V4Si3C3", "space_group": "C2/c", "property": "Bader charges", "method": {"name": "r²SCAN, with Bader's analysis of the density", "program": "our DFT code", "known_error": "In our tests on over 100 crystals, our DFT code's and VASP's mean charges of an element differed by 0.01 e in the median, and by about 0.3 e at most, in perchlorates, where our DFT code's match a calculation with all the electrons."}, "notes": ["A Bader charge is not an oxidation state: in a salt it's usually smaller, and in an alloy it also counts how the atoms share the space.", "Our own script averages the atoms' charges, and gives any maximum of the density on a bond between two like atoms of a non-metal or metalloid to those atoms.", "Electrons between the atoms, as in an electride, count as an atom's unless the density has a maximum there.", "The values leave out spin–orbit coupling."], "values": {"mean_charges_e": {"Ta": 1.54, "V": 1.23, "Si": -0.84, "C": -1.82}, "mean_basin_volumes_Å3": {"Ta": 12.6, "V": 8.8, "Si": 17.0, "C": 10.6}}, "structure": {"cell": {"a": 9.016, "b": 5.211, "c": 12.553, "beta": 103.89}, "sites": [["Ta", "8f", 0.0474, 0.0827, 0.8939], ["V", "8f", 0.1125, 0.415, 0.0878], ["V", "8f", 0.2216, 0.4175, 0.4123], ["Si", "4e", 0, 0.5284, 0.25], ["Si", "8f", 0.1938, 0.1102, 0.2496], ["C", "4c", 0.25, 0.25, 0], ["C", "8f", 0.0838, 0.2515, 0.5]], "relaxed_in": "r²SCAN", "starting_structure": "a calculated one from the Open Quantum Materials Database"}, "ground_state": {"method": "r²SCAN", "program": "our DFT code", "energy_above_hull_meV_per_atom": 63, "magnetic_order": "none"}, "run_times": {"this_property": ["Our DFT code, r²SCAN single point with Bader charges (24 atoms, 300 k-points): 34 s on 16 vCPUs (AMD EPYC)."]}}